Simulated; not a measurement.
{"formula": "ZnSiAsP", "space_group": "Cc", "property": "spin–orbit splittings at the band edges", "method": {"name": "r²SCAN with spin–orbit coupling", "program": "dft", "known_error": "In our tests on 11 semiconductors with no atom heavier than tellurium, r²SCAN's split-off energies were typically 5% under the measured ones (in Carrier and Wei, arXiv:cond-mat/0403409), while its gaps are usually too narrow, and its spin splittings have had only one test against measurement (Sakano et al., arXiv:1205.3005)."}, "notes": ["The bands, and so the gap, were made self-consistent with spin–orbit coupling, with no atom moved.", "The remaining notes are on the crystal's structure and ground state.", "The gap in r²SCAN is typically 20 to 30% too narrow, by our tests."], "structure": {"cell": {"a": 7.771, "b": 7.766, "c": 6.576, "beta": 125.75}, "sites": [["Zn", "4a", 0, 0.1338, 0], ["Si", "4a", 0.0137, 0.3803, 0.4998], ["As", "4a", 0.1403, 0.1307, 0.7499], ["P", "4a", 0.1256, 0.3842, 0.2502]], "relaxed_in": "r²SCAN", "starting_structure": "a calculated one from the Open Quantum Materials Database"}, "values": {"r²SCAN_gap_without_the_coupling_eV": 1.42, "r²SCAN_gap_with_the_coupling_eV": 1.4, "valence_top_at": "Γ", "conduction_bottom_at": "Γ", "valence_split_off_energy_eV": 0.17, "valence_spin_splitting_meV": 0, "valence_spin_splitting_coefficient_α_eV_Å": 0.2, "conduction_spin_splitting_meV": 0, "conduction_spin_splitting_coefficient_α_eV_Å": "under 0.05"}, "ground_state": {"method": "r²SCAN", "program": "dft", "energy_above_hull_meV_per_atom": 4, "magnetic_order": "none"}, "notes_on_the_results": {"notes": ["Without the coupling, the valence edge at Γ has three levels within 185 meV. With it, the second pair of levels there lies 142 meV lower than the first, and the third 284 meV lower. That fits one threefold level which the crystal field has split, with a split-off energy of 173 meV, though the levels' orbitals weren't examined.", "Without the coupling, the conduction edge isn't a threefold level that lies clear of the other bands, so it gets no split-off energy.", "Spins at the valence edge: the band's two branches lie within 1 meV of each other. Near Γ they part by 2αk, with a linear coefficient α of 0.20 eV Å roughly across [0 0 1] and next to nothing along it. The spins mix Rashba's pattern with Dresselhaus's. Their component along any one axis makes up at most 51% of their squared length, with each direction of k weighted by its splitting squared. By the same measure, Rashba's pattern makes up 23%.", "Spins at the conduction edge: the band's two branches lie within 1 meV of each other. Near Γ they have no splitting that is linear in k, or one with a coefficient under 0.05 eV Å."]}, "run_times": {"this_property": ["r²SCAN+SOC single point with band energies (8 atoms, 60 k-points, with a search for the band edges over many further k-points): 22 s on 16 vCPUs (AMD EPYC)."]}}